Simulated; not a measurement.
{"formula": "Ba2Cu3F10", "space_group": "C2/m", "property": "orbital make-up of the electronic states", "method": {"name": "r²SCAN+U (U = 3 eV on Cu), with Löwdin's projections of the states", "program": "our DFT code", "known_error": "In our tests on eleven compounds of Cr to Ni, VASP's U, which acts on other orbitals than our DFT code's, gave the d states 1 to 9 points more of the valence edge, in one made the lowest empty state another band's, and moved the d states' centre up by up to 0.4 eV and the anion's p down by up to 0.6 in the five where those were compared, while another choice of orbitals often changes a share by 10 to 60% of itself."}, "notes": ["Our DFT code projects the states on free atoms' orbitals, made orthogonal by Löwdin's method, and our own script averages over energy, so counts and shares are approximate.", "A shell's centre is the mean energy of the middle 80% of its filled states, over all its element's atoms, and its marks are the means around their 10% and 90% points. Its count includes its share of the bonds, so a formally empty shell has one too.", "What a shell has below the lowest energy that is counted, as in the 2s bands of N, O and F, is left out, so its count can be short.", "Energies are from the valence-band top, and states are counted down to −12 eV, or −17 for Ba 5p. A shell may have gaps between its marks, so its centre is a mean and needn't be a level. Weight in a distant band can pull a mark far out, and the centre too.", "The U lowers the filled states of the shell that it acts on and raises the empty ones, so these figures depend on its size.", "The shares of the highest filled and the lowest empty state are means over any states that are degenerate with them. Those within 0.3 eV can differ, since a flatter band nearby can outweigh that state.", "The rest of the states lies in shells that aren't named, such as most elements' outer s, or in no orbital, as between the atoms. Most metals' empty p shells aren't projected on, so their neighbours' counts and shares take in part of that weight.", "The empty d shell of Ba is projected on for the shares, and not for the counts.", "The d shell of Ba is wide enough to take in part of the neighbours' states, so its weight in the filled states can be too high.", "These states are calculated without spin–orbit coupling, which would split Ba 5p.", "The remaining notes are on the crystal's structure and ground state.", "In our tests on five chlorides and bromides, the gap in r²SCAN with a U was up to 1.5 eV too narrow. We have tested no fluoride, whose gap may be several eV too narrow.", "r²SCAN+U can choose the wrong magnetic order, or give one to a crystal that really has none."], "caution": "The crystal's structure or ground state is in some doubt; see the notes after the results.", "structure": {"cell": {"a": 18.376, "b": 6.197, "c": 7.703, "beta": 113.14}, "sites": [["Ba", "4i", 0.1138, 0, 0.7123], ["Ba", "4i", 0.2131, 0, 0.3094], ["Cu", "4g", 0, 0.2395, 0], ["Cu", "4i", 0.3261, 0, 0.9899], ["Cu", "4i", 0.4234, 0, 0.5396], ["F", "4e", 0.25, 0.25, 0], ["F", "4h", 0, 0.2709, 0.5], ["F", "4i", 0.0264, 0, 0.2008], ["F", "4i", 0.2724, 0, 0.731], ["F", "4i", 0.3696, 0, 0.2595], ["F", "4i", 0.4719, 0, 0.8056], ["F", "8j", 0.1052, 0.2351, 0.0134], ["F", "8j", 0.1566, 0.26, 0.4894]], "relaxed_in": "r²SCAN+U (U = 3 eV on Cu)", "starting_structure": "a calculated one from the Alexandria database"}, "values": {"filled_shells": {"Ba 5p": {"electrons_per_atom": 6.0, "centre_eV": -10.09, "lower_mark_eV": -10.3, "upper_mark_eV": -9.0}, "Cu 3d": {"electrons_per_atom": 9.1, "centre_eV": -3.24, "lower_mark_eV": -5.4, "upper_mark_eV": -1.1}, "F 2p": {"electrons_per_atom": 5.8, "centre_eV": -3.09, "lower_mark_eV": -5.2, "upper_mark_eV": -1.5}}, "shares_within_0.3_eV_of_the_valence_band_top_percent": {"Cu 3d": 52, "F 2p": 45, "Ba 5d": 1, "the rest": 2}, "shares_within_0.3_eV_of_the_conduction_band_bottom_percent": {"Cu 3d": 80, "F 2p": 16, "the rest": 4}, "shares_of_the_highest_filled_state_percent": {"Cu 3d": 51, "F 2p": 49, "the rest": 1}, "shares_of_the_lowest_empty_state_percent": {"Cu 3d": 82, "F 2p": 12, "Ba 5d": 1, "the rest": 5}}, "ground_state": {"method": "r²SCAN+U", "program": "our DFT code", "energy_above_hull_meV_per_atom": 21, "magnetic_order": "antiferromagnetic"}, "notes_on_the_results": {"notes": ["The highest energy at which Ba 5p holds most of the states is −9.84 eV, and the next band begins 3.00 eV above that.", "The remaining notes are on the crystal's structure and ground state.", "The electrons with a U may settle in several states, and this is the lowest that a search found in this cell."]}, "run_times": {"this_property": ["Our DFT code, r²SCAN+U single point with density of states (60 atoms, 5×5×5 k-mesh, 10×10×10 k-mesh for the density of states, spin-polarised): 39 min on 16 vCPUs (AMD EPYC).", "Our DFT code, r²SCAN+U single point with density of states (60 atoms, 5×5×5 k-mesh, 10×10×10 k-mesh for the density of states, spin-polarised): 20 min on 32 vCPUs (AMD EPYC).", "Together these used 21 vCPU-hours.", "Of these, the runs added for the analysis of the shells (methods run: r²SCAN+U) used 10 vCPU-hours.", "Of these, the runs added for the analysis of the band edges (methods run: r²SCAN+U) used 11 vCPU-hours.", "A calculation may also rest on runs that weren't added for it."]}}